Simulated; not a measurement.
{"defect": "one of the stack's own As–As bonds", "place": "1.5 Å into the GaAs from interface 2, the lower As-terminated (001) face of GaAs under Al₂O₃", "stack": "Al₂O₃ on As-terminated GaAs(001)", "series": ["the bonds between two cations or two anions in one stack, in a stack of Al₂O₃ on As-terminated GaAs(001)"], "model": "The clean cell has 242 atoms and is 11.3 × 11.3 Å in the plane. It repeats 19 Å of GaAs and 12 Å of amorphous Al₂O₃, with no vacuum. The cell is a periodic stack of 19 Å of GaAs(001), at its own r²SCAN lattice in the plane, and 12 Å of amorphous Al₂O₃, of about 3.1 g/cm³. The channel's two faces have 12 As–Al and 4 As–H bonds, and 4 As–As between their own atoms. The film has just enough oxygen to close every shell. The learned potentials NEP89 and PET-MAD melted the film and cooled it over about 110 ps, with restraints that kept the faces' chosen bonds, the layers and a small dipole, and kept it from crystallising. It was chosen from several such quenches for a clean gap and a weak field in the channel, in r²SCAN. r²SCAN made and undid 24 defects in it, to let it settle, and relaxed its atoms and its period. A real interface has many local structures, and this is only one model. Its faces' As was allowed to bond to the film's metal but not to O, which sets a large dipole. Eight As atoms there are threefold. In HSE06 the film's bands, and probably its defects' levels with them, lie 1.0 eV lower against the channel than on a cation-terminated (001) face, and the barrier for electrons is 0.4 eV in place of 1.4. Measured barriers are nearer the latter.", "method": "Plane-wave PAW DFT in our DFT code, with waves that fade out about a cutoff of 510 eV and end at 561, the one k-point (¼, ¼, ¼) and 0.01 eV of Gaussian smearing. The meta-GGA r²SCAN and the screened hybrid HSE06 each relaxed all the atoms, at a fixed lattice. The learned potential PET-MAD, which knows no charge, relaxed 40 starts near this site and proposed 9 forms. Rough neutral single points, and then the relaxed states' orbitals, suggested which charges could be stable with the Fermi level between about -1.6 and 1.8 eV on HSE06's scale below. No charge past ±4 was tried, nor past ±2 in a cell that differs from the clean one only by an O atom or an added H. r²SCAN relaxed the likeliest forms, and some that were built by rule, with the charge 0, −1 or −2. In each charge that it held, it also relaxed any new form among the lowest two that another learned potential found from those forms and 32 or more distortions. That search had two rounds, whose starts and forms are counted together, repeats included. The second had more and other distortions, and handed up to twice as many forms to r²SCAN. HSE06 relaxed the lowest of them and further starts, with the charge 0, −1 or −2. Each charge's lowest state was then solved again, in every functional, with a free spin and a search for lower electronic states. A charge counts only if it stays at the defect. Its periodic images are removed by this study's own solution of Komsa and Pasquarello's model, with a Gaussian charge and a fitted dipole between layers of calculated permittivity, lined up at the far atoms. As a check, HSE06 relaxed each state again in a cell of twice the area, without that search. A layer's band edges are calculated apart, in the same functional on a k-mesh, and lined up by the potential at its inner atoms. They are the bulk material's, and lack a thin layer's confinement, though a monolayer's are those of the lone sheet. A crystal's have r²SCAN's shift from spin–orbit coupling, which nothing else has, and a glass's lie in the tails of its bands. No energy has vibrations or temperature.", "known_errors": "Against 10 measured levels of dangling bonds at Si and SiC under SiO₂, HSE06 was 0.58 eV off on average (28% of the gap). That failed our check, as it did no better between like cases than predicting no change. On Si its +1/0 levels were on average 0.31 eV too low (28%), and its 0/−1 levels 0.13 eV too high (12%). On SiC those of a C adatom over a second-layer C, which may not be the measured centre, were 2.01 eV too high (62%). Against 46 measured levels of main-group defects in bulk crystals, placed in the middle of such stacks' channels, HSE06 gave a value for 43, and was 0.13 eV off on average (7% of the gap). That missed our marks, but beat predicting no change between like cases. Against 24 measured levels of transition metals placed likewise, HSE06 was 0.18 eV off on average (13% of the gap). That passed our check. Against 9 measured levels in insulators, which are less surely assigned, HSE06 gave a value for 7, and was 0.54 eV off on average (8% of the insulator's calculated gap), mostly too low. That missed our marks, but beat predicting no change between like cases. Against 36 measured valence offsets at insulators, HSE06 was 0.73 eV off on average (36% of their size), mostly too low. That missed our marks, but beat predicting no change between like cases. HSE06's isotropic hyperfine couplings were a median of 22% from 9 measured ones. That missed our marks, but beat predicting no change between like cases. This stack's HSE06 barrier for holes from GaAs into amorphous Al₂O₃, as a mean over its interfaces, is 1.01 eV (36%) over the median of 3 laboratories' measurements, which span 0.7 eV. This stack's HSE06 barrier for electrons from the valence edge of GaAs into amorphous Al₂O₃, as a mean over its interfaces, is 1.87 eV (54%) under the median of 2 laboratories' measurements. A 4×4 k-mesh moved r²SCAN's formation energies of seven defects by up to 0.03 eV (about 1%) in a stack on Si that is 12 Å wide, and a Si vacancy's by 0.18 eV (about 5%) in one of 11 Å. The search for forms had one round unless the method says two, and it can miss a lower one, above all in a glass. After one round, a harder search put some charge over 0.1 eV lower in r²SCAN in 18 of 70 random defects, by 0.55 eV on average (19% of those formation energies) and up to 1.3. After two, a third round did so in 8 of 50 others, by 0.47 eV on average (23% of those formation energies) and up to 1.0. A state with fewer than two unpaired electrons had our DFT code's light search for lower electronic states, and its standard one lowered none of 180 such states. In 139 defects, VASP's r²SCAN levels on the same structures differed by 0.02 eV on average (0.8% of the first layer's HSE06 gap).", "notes": ["In r²SCAN charge 0 lies 0.99 eV lower, by its relaxation alone, once the clean stack itself has rebonded, which isn't counted here.", "In a cell of twice the area, charge −1 didn't stay at the defect or gave no result, so it may be bound only by the small cell.", "The clean stack has this site as it stands, so the formation energies are only those of charging or reshaping it.", "At a level outside the gap of GaAs, one of the two charges would in time give its carrier to those bands. It stays at the defect here, since this thin cell's gap is wider or its own atoms hold it."], "conventions": "Edges, levels and orbitals count from each functional's own valence edge of GaAs, where that layer comes nearest to the defect. A formation energy has the Fermi level there. Atoms keep their numbers in the clean stack. The near atoms' places count from the defect's centre, with z across the layers. Each is at its periodic image nearest that, so a bond may cross the cell's edge. An IAO charge is an atom's charge in our DFT code's intrinsic atomic orbitals. A distortion includes any shift of whole layers against each other, which so small a cell can exaggerate.", "the_site_in_the_clean_stack_in_HSE06": {"atoms": [{"atom": "As4", "bonds_angstrom": ["Al 2.406", "As 2.453", "Ga 2.508", "Ga 2.546"], "bond_angles_degrees": [99.0, 104.3, 107.3, 111.2, 114.1, 118.6], "iao_charge": -0.13}, {"atom": "As5", "bonds_angstrom": ["H 1.513", "As 2.453", "Ga 2.524", "Ga 2.548"], "bond_angles_degrees": [100.6, 106.7, 107.2, 108.1, 109.6, 122.6], "iao_charge": 0.18}]}, "band_edges_eV": {"HSE06": {"GaAs": {"valence": 0.0, "conduction": 1.25}, "amorphous Al₂O₃": {"valence": -3.65, "conduction": 1.79}}, "HISS": {"GaAs": {"valence": 0.0, "conduction": 1.62}, "amorphous Al₂O₃": {"valence": -4.23, "conduction": 2.28}}, "TASK": {"GaAs": {"valence": 0.0, "conduction": 1.56}, "amorphous Al₂O₃": {"valence": -3.37, "conduction": 2.75}}, "r²SCAN": {"GaAs": {"valence": 0.0, "conduction": 0.85}, "amorphous Al₂O₃": {"valence": -3.06, "conduction": 1.31}}, "G₀W₀ from HSE06, in the bulk crystal, on HSE06's scale, with no like correction to the defect's levels": {"known_error": "G₀W₀'s edges aren't shown to be better than the hybrids'. It has no vertex terms or vibrations, its gap of Si is 1.41 eV, or 26% over the 1.12 measured at room temperature, and a start from r²SCAN made seven crystals' gaps 6 to 15% narrower.", "GaAs": {"valence": -0.58, "conduction": 0.91}}}, "lowest held charges as the Fermi level rises through the gap of GaAs": {"HSE06": ["0"], "HISS": ["0", "−1"], "TASK": ["0", "−1"], "r²SCAN": ["0"]}, "charge_transition_levels": [{"charges": "0/−1", "eV": {"HSE06": 1.28, "HISS": 1.5, "TASK": 1.29, "r²SCAN": 0.97}, "against GaAs": {"over the conduction edge": ["HSE06", "r²SCAN"], "in the gap": ["HISS", "TASK"]}, "in_HSE06": {"both_charges_can_be_the_lowest": true, "mass_weighted_distortion_angstrom_root_u": 3.9, "from the edges of GaAs, eV": {"over_valence": 1.28, "under_conduction": -0.03}, "from the edges of amorphous Al₂O₃, eV": {"over_valence": 4.93, "under_conduction": 0.51}, "at the fixed atoms of charge −1": {"vertical_level_eV": 0.9, "relaxation_energy_eV": 0.37}}}], "charge_states": [{"charge": "0", "formation_energy_eV": {"HSE06": 0.0, "HISS": 0.0, "r²SCAN": 0.0}, "in_HSE06": {"net_spin_moment_mu_B": 0, "atoms": [{"atom": "As4", "bonds_angstrom": {"Al224": 2.405, "As5": 2.453, "Ga15": 2.508, "Ga10": 2.547}, "bond_angles_degrees": [99.0, 104.3, 107.3, 111.2, 114.1, 118.6], "iao_charge": -0.13, "iao_charge_in_the_clean_stack": -0.13}, {"atom": "As5", "bonds_angstrom": {"H108": 1.513, "As4": 2.453, "Ga14": 2.524, "Ga13": 2.548}, "bond_angles_degrees": [100.7, 106.6, 107.2, 108.1, 109.7, 122.5], "iao_charge": 0.18, "iao_charge_in_the_clean_stack": 0.18}], "distances_across_the_defect_angstrom": {"As4–As5": 2.45}, "largest_move_of_a_host_atom_angstrom": {"within 5 Å": 0.0, "beyond": 0.0}, "included_correction_for_periodic_images_eV": 0.0, "near_atoms_angstrom": {"As5": [0.85, 0.88, 0.09], "As4": [-0.85, -0.88, -0.09], "H108": [1.23, 1.05, -1.37], "Al224": [-0.87, -1.15, -2.48], "Ga15": [0.19, -2.86, 1.04], "Ga14": [2.87, -0.09, 1.25], "Ga13": [-0.33, 2.98, 0.92], "Ga10": [-2.95, -0.02, 1.06], "As18": [-1.58, 1.47, 2.45], "O235": [-0.48, 0.4, -3.22], "As23": [1.43, -1.5, 2.62], "O198": [1.49, -1.17, -3.0], "Ga29": [-0.1, 0.0, 3.83], "Al179": [1.32, 0.77, -3.58], "Al211": [3.18, -0.97, -2.26], "O116": [-2.68, -1.27, -2.84], "As7": [1.85, -3.7, -0.53], "O130": [0.62, 2.57, -3.23], "O227": [-0.78, -2.91, -2.93]}}, "change of HSE06's formation energy in a cell of twice the area, eV": 0.0}, {"charge": "−1", "formation_energy_eV": {"HSE06": 1.28, "HISS": 1.51, "r²SCAN": 0.97}, "in_HSE06": {"net_spin_moment_mu_B": 1, "atoms": [{"atom": "As4", "bonds_angstrom": {"Al224": 2.409, "As5": 2.448, "Ga15": 2.5, "Ga10": 2.528}, "bond_angles_degrees": [99.4, 105.1, 105.5, 111.6, 114.0, 118.9], "iao_charge": -0.13, "iao_charge_in_the_clean_stack": -0.13}, {"atom": "As5", "bonds_angstrom": {"H108": 1.514, "As4": 2.448, "Ga14": 2.511, "Ga13": 2.538}, "bond_angles_degrees": [101.1, 106.3, 106.6, 107.5, 109.2, 123.8], "iao_charge": 0.18, "iao_charge_in_the_clean_stack": 0.18}, {"atom": "As1", "bonds_angstrom": {"Ga10": 2.426, "Al162": 2.466, "Ga9": 2.577, "As8": 2.764}, "bond_angles_degrees": [94.8, 97.6, 102.5, 107.9, 110.4, 140.5], "iao_charge": -0.2, "iao_charge_in_the_clean_stack": -0.12}], "distances_across_the_defect_angstrom": {"As4–As5": 2.45}, "largest_move_of_a_host_atom_angstrom": {"within 5 Å": 0.25, "beyond": 0.13}, "hirshfeld_spins": {"As1": 0.29, "As8": 0.16, "Al211": 0.1}, "hyperfine_couplings_MHz": [{"atom": "As8", "isotope": "As-75", "isotropic": 1058.0, "principal_values": [1011.8, 1031.8, 1130.4]}, {"atom": "As1", "isotope": "As-75", "isotropic": 593.0, "principal_values": [490.8, 495.8, 792.4]}, {"atom": "As7", "isotope": "As-75", "isotropic": 289.4, "principal_values": [284.8, 288.6, 294.9]}, {"atom": "Al211", "isotope": "Al-27", "isotropic": 257.3, "principal_values": [247.9, 249.4, 274.6]}], "localised_orbitals": [{"eV": 1.01, "spin": "up", "filling": 1.0, "share_on_the_near_atoms": 0.3, "largest_shares": {"As1": 0.23, "As8": 0.16, "Al211": 0.09, "As7": 0.05}}], "included_correction_for_periodic_images_eV": 0.04, "near_atoms_angstrom": {"As4": [-0.79, -0.89, -0.11], "As5": [0.89, 0.89, 0.08], "H108": [1.27, 1.08, -1.38], "Al224": [-0.82, -1.16, -2.5], "Ga10": [-2.85, 0.03, 1.04], "Ga15": [0.21, -2.87, 1.03], "Ga13": [-0.3, 2.97, 0.91], "Ga14": [2.89, -0.13, 1.2], "As18": [-1.51, 1.47, 2.48], "O235": [-0.48, 0.41, -3.23], "As23": [1.45, -1.5, 2.61], "O198": [1.41, -1.19, -3.03], "Ga29": [-0.06, -0.01, 3.84], "Al179": [1.31, 0.77, -3.59], "Al211": [3.08, -1.02, -2.21], "O116": [-2.66, -1.27, -2.84], "O130": [0.61, 2.57, -3.25], "O227": [-0.79, -2.93, -2.92], "As7": [1.83, -3.78, -0.53], "Al162": [-3.84, 0.06, -2.64], "As8": [4.58, -0.97, -0.34], "As1": [-4.63, 0.79, -0.42], "Ga9": [5.55, 2.78, 0.72]}}}], "charges_tried_and_not_held": {"HSE06": {"−2": "the charge or a change of bonds went elsewhere in the stack"}, "r²SCAN": {"−2": "the charge or a change of bonds went elsewhere in the stack"}}, "agreement_of_the_functionals": {"formation_energies_of_one_sign": "1 of 1"}, "run_times": ["r²SCAN relaxation in our DFT code, 14 runs (242 atoms): 98 to 1,974 s each on 16 vCPUs (AMD EPYC, AMD EPYC 9755, Intel Xeon).", "search of the defect's forms with the learned potential PET-MAD, 2 runs (242 atoms): 254 to 268 s each on 16 vCPUs (Intel Xeon).", "r²SCAN single point with a search for lower states in our DFT code, 3 runs (242 atoms): 100 to 326 s each on 32 vCPUs (AMD EPYC, AMD EPYC 9755).", "r²SCAN rough single points on the proposed forms in our DFT code, 3 runs (242 atoms): 58 to 269 s each on 16 vCPUs (AMD EPYC, Intel Xeon).", "relaxations with a learned potential, and not DFT, 4 runs (242 atoms): 4 to 13 s each on one shared H100.", "HSE06 relaxation in our DFT code, 2 runs (242 to 484 atoms): 32 to 51 s each on one H200.", "HSE06 single point with a search for lower states in our DFT code (242 atoms): 48 s on one H200.", "HSE06 relaxation in our DFT code, 2 runs (242 atoms): 567 to 871 s each on 32 vCPUs (AMD EPYC, Intel Xeon).", "HSE06 relaxation in our DFT code, 3 runs (242 to 484 atoms): 33 to 117 s each on one H100.", "HSE06 single point with a search for lower states in our DFT code, 3 runs (242 atoms): 47 to 51 s each on one H100.", "HISS single point with a search for lower states in our DFT code, 2 runs (242 atoms): 62 to 64 s each on one H100.", "HISS single point with a search for lower states in our DFT code (242 atoms): 74 s on one H200.", "TASK single point with a search for lower states in our DFT code, 2 runs (242 atoms): 16 to 17 s each on one H100.", "TASK single point with a search for lower states in our DFT code (242 atoms): 99 s on 32 vCPUs (AMD EPYC)."]}